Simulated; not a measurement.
{"formula": "Sr3Ga5", "space_group": "Cmcm", "property": "electric field gradients and quadrupole couplings", "method": {"name": "r²SCAN", "program": "dft", "known_error": "In our tests on 74 crystals, 83 quadrupole couplings of various elements lay typically 10% from the measured ones, and within 25% four times in five, though small ones can be far off."}, "notes": ["The gradients are for atoms at rest. Vzz is the tensor's principal value of largest size. A coupling is the size of eQVzz/h, for the isotope's tabulated quadrupole moment Q (Stone, IAEA, INDC(NDS)-0833, 2021). A site's number counts its element's sites in the structure's order."], "caution": "Some of these results are doubtful; see the notes after them.", "structure": {"cell": {"a": 4.62, "b": 11.211, "c": 15.568}, "sites": [["Sr", "4c", 0, 0.1249, 0.25], ["Sr", "8f", 0, 0.4101, 0.1078], ["Ga", "4c", 0, 0.8268, 0.25], ["Ga", "8f", 0, 0.121, 0.0323], ["Ga", "8f", 0, 0.2916, 0.5974]], "relaxed_in": "r²SCAN", "starting_structure": "a guess, made by putting other elements into another crystal's structure, and relaxing or resizing it with learned potentials"}, "values": {"sites": {"Sr1": {"Vzz_1e21_V_per_m2": -0.89, "asymmetry": 0.92, "isotope": "87Sr", "quadrupole_coupling_size_MHz": 6.58, "highest_NQR_line_MHz": 1.02}, "Sr2": {"Vzz_1e21_V_per_m2": 3.32, "asymmetry": 0.02, "isotope": "87Sr", "quadrupole_coupling_size_MHz": 24.5, "highest_NQR_line_MHz": 4.09}, "Ga1": {"Vzz_1e21_V_per_m2": 2.78, "asymmetry": 0.21, "Vzz_axis": "along c", "isotope": "69Ga", "quadrupole_coupling_size_MHz": 11.5, "highest_NQR_line_MHz": 5.78}, "Ga2": {"Vzz_1e21_V_per_m2": 3.4, "asymmetry": 0.33, "Vzz_axis": "along b", "isotope": "69Ga", "quadrupole_coupling_size_MHz": 14.1, "highest_NQR_line_MHz": 7.15}, "Ga3": {"Vzz_1e21_V_per_m2": 1.12, "asymmetry": 0.93, "Vzz_axis": "towards a neighbouring Ga", "isotope": "69Ga", "quadrupole_coupling_size_MHz": 4.63, "highest_NQR_line_MHz": 2.63}}}, "ground_state": {"method": "r²SCAN", "program": "dft", "energy_above_hull_meV_per_atom": 33, "magnetic_order": "none"}, "notes_on_the_results": {"notes": ["By Löwdin's projections, Ga1's p orbital along the axis of Vzz holds 0.66 electrons, and the two across it 0.83 each on average; Ga2's p orbital along the axis of Vzz holds 0.65 electrons, and the two across it 0.73 each on average; Ga3's p orbital along the axis of Vzz holds 0.72 electrons, and the two across it 0.74 each on average. These counts move charge from anions to cations, so they compare only between sites with like neighbours, and to about 0.03 electron. In our tests an imbalance of under 0.2 electron followed the gradient poorly.", "At Sr1 and Sr2, a coarser mesh of k-points may change the gradient by up to a quarter, or by 0.04 × 10²¹ V/m² where it is small.", "Where the asymmetry is near 1, Vzz's sign and axis say little."]}, "run_times": {"this_property": ["r²SCAN single point with electric field gradients, 2 runs (16 atoms): 16 s (288 k-points) and 23 s (480 k-points) on 16 vCPUs (AMD EPYC).", "r²SCAN single point (16 atoms, 288 k-points): 25 s on 16 vCPUs (AMD EPYC).", "Together these used 17 vCPU-minutes."]}}